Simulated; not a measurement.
{"defect": "a vacancy of N", "place": "3.5 Å into the Al₀.₅Ga₀.₅N from interface 1, the Ga face, (0001), of GaN under Al₀.₅Ga₀.₅N", "stack": "Al₀.₅Ga₀.₅N on GaN(0001)", "series": ["the N vacancy in a stack of Al₀.₅Ga₀.₅N on GaN(0001), by its depth at interface 1, the Ga face, (0001), of GaN under Al₀.₅Ga₀.₅N"], "model": "The clean cell has 320 atoms and is 12.7 × 11.0 Å in the plane. It repeats 13 Å of GaN and 13 Å of Al₀.₅Ga₀.₅N, with no vacuum. The cell is a coherent (0001) superlattice of 13 Å of GaN and 13 Å of Al₀.₅Ga₀.₅N, with GaN's r²SCAN lattice constant in the plane (a = 3.184 Å). The Al₀.₅Ga₀.₅N is stretched by 1.3%. An alloy is ordered, so that each site's four neighbours have their sublattice's mean composition, and its band edges differ somewhat from a random one's. The stack has no carriers to screen its interfaces' polarisation charges, so each layer has a field, and there is no electron gas. It was built from the ideal lattices, and r²SCAN relaxed its atoms and its period.", "method": "Plane-wave PAW DFT in our DFT code, with waves that fade out about a cutoff of 510 eV and end at 561, the one k-point (¼, ¼, ¼) and 0.01 eV of Gaussian smearing. The meta-GGA r²SCAN and the screened hybrid HSE06 each relaxed all the atoms, at a fixed lattice. The learned potential PET-MAD, which knows no charge, relaxed 86 starts near this site and proposed 32 forms. Rough neutral single points, and then the relaxed states' orbitals, suggested which charges could be stable with the Fermi level between about -0.3 and 3.9 eV on HSE06's scale below. No charge past ±4 was tried, nor past ±2 in a cell that differs from the clean one only by an O atom or an added H. r²SCAN relaxed the likeliest forms, and some that were built by rule, with the charge +3, +2, +1, 0, −1, −2, −3 or −4. In each charge that it held, it also relaxed any new form among the lowest two that another learned potential found from those forms and 32 or more distortions. That search had two rounds, whose starts and forms are counted together, repeats included. The second had more and other distortions, and handed up to twice as many forms to r²SCAN. HSE06 relaxed the lowest of them and further starts, with the charge +3, +2, +1, 0, −1 or −2. Each charge's lowest state was then solved again, in every functional, with a free spin and a search for lower electronic states. A charge counts only if it stays at the defect. Its periodic images are removed by this study's own solution of Komsa and Pasquarello's model, with a Gaussian charge and a fitted dipole between layers of calculated permittivity, lined up at the far atoms. As a check, HSE06 relaxed each state again in a cell of twice the area, without that search. A layer's band edges are calculated apart, in the same functional on a k-mesh, and lined up by the potential at its inner atoms. They are the bulk material's, and lack a thin layer's confinement, though a monolayer's are those of the lone sheet. A crystal's have r²SCAN's shift from spin–orbit coupling, which nothing else has, and a glass's lie in the tails of its bands. No energy has vibrations or temperature.", "known_errors": "Against 10 measured levels of dangling bonds at Si and SiC under SiO₂, HSE06 was 0.58 eV off on average (28% of the gap). That failed our check, as it did no better between like cases than predicting no change. On Si its +1/0 levels were on average 0.31 eV too low (28%), and its 0/−1 levels 0.13 eV too high (12%). On SiC those of a C adatom over a second-layer C, which may not be the measured centre, were 2.01 eV too high (62%). Against 46 measured levels of main-group defects in bulk crystals, placed in the middle of such stacks' channels, HSE06 gave a value for 43, and was 0.13 eV off on average (7% of the gap). That missed our marks, but beat predicting no change between like cases. Against 24 measured levels of transition metals placed likewise, HSE06 was 0.18 eV off on average (13% of the gap). That passed our check. Against 7 measured valence offsets of heterojunctions, HSE06 was 0.12 eV off on average (23% of their size). That missed our marks, but beat predicting no change between like cases. HSE06's isotropic hyperfine couplings were a median of 22% from 9 measured ones. That missed our marks, but beat predicting no change between like cases. A 4×4 k-mesh moved r²SCAN's formation energies of seven defects by up to 0.03 eV (about 1%) in a stack on Si that is 12 Å wide, and a Si vacancy's by 0.18 eV (about 5%) in one of 11 Å. The search for forms had one round unless the method says two, and it can miss a lower one, above all in a glass. After one round, a harder search put some charge over 0.1 eV lower in r²SCAN in 18 of 70 random defects, by 0.55 eV on average (19% of those formation energies) and up to 1.3. After two, a third round did so in 8 of 50 others, by 0.47 eV on average (23% of those formation energies) and up to 1.0. A state with fewer than two unpaired electrons had our DFT code's light search for lower electronic states, and its standard one lowered none of 180 such states. In 139 defects, VASP's r²SCAN levels on the same structures differed by 0.02 eV on average (0.8% of the first layer's HSE06 gap).", "notes": ["At a level outside the gap of GaN, one of the two charges would in time give its carrier to those bands. It stays at the defect here, since this thin cell's gap is wider or its own atoms hold it."], "conventions": "Edges, levels and orbitals count from each functional's own valence edge of GaN, where that layer comes nearest to the defect. A formation energy has the Fermi level there, and exchanges atoms with N₂ molecules. Atoms keep their numbers in the clean stack. The near atoms' places count from the defect's centre, with z across the layers. Each is at its periodic image nearest that, so a bond may cross the cell's edge. An IAO charge is an atom's charge in our DFT code's intrinsic atomic orbitals. A distortion includes any shift of whole layers against each other, which so small a cell can exaggerate.", "the_site_in_the_clean_stack_in_HSE06": {"atoms": [{"atom": "N193", "bonds_angstrom": ["Al 1.897", "Al 1.905", "Ga 1.960", "Ga 1.960"], "bond_angles_degrees": [108.6, 108.6, 108.6, 110.1, 110.1, 110.7], "iao_charge": -0.96}], "distances_between_its_neighbours_angstrom": [3.13, 3.13, 3.13, 3.17, 3.17, 3.18]}, "band_edges_eV": {"HSE06": {"GaN": {"valence": 0.0, "conduction": 3.21}, "Al₀.₅Ga₀.₅N": {"valence": -0.28, "conduction": 3.86}}, "HISS": {"GaN": {"valence": 0.0, "conduction": 4.06}, "Al₀.₅Ga₀.₅N": {"valence": -0.32, "conduction": 4.74}}, "TASK": {"GaN": {"valence": 0.0, "conduction": 3.11}, "Al₀.₅Ga₀.₅N": {"valence": -0.29, "conduction": 3.88}}, "r²SCAN": {"GaN": {"valence": 0.0, "conduction": 2.36}, "Al₀.₅Ga₀.₅N": {"valence": -0.28, "conduction": 3.07}}, "G₀W₀ from HSE06, in the bulk crystal, on HSE06's scale, with no like correction to the defect's levels": {"known_error": "G₀W₀'s edges aren't shown to be better than the hybrids'. It has no vertex terms or vibrations, its gap of Si is 1.41 eV, or 26% over the 1.12 measured at room temperature, and a start from r²SCAN made seven crystals' gaps 6 to 15% narrower.", "GaN": {"valence": -0.8, "conduction": 3.11}, "Al₀.₅Ga₀.₅N": {"valence": -1.15, "conduction": 3.84}}}, "lowest held charges as the Fermi level rises through the gap of GaN": {"HSE06": ["+3", "+1"], "HISS": ["+3", "+1", "0"], "TASK": ["+3", "+1", "0"], "r²SCAN": ["+3", "+1"]}, "charge_transition_levels": [{"charges": "+3/+2", "eV": {"HSE06": 0.73, "HISS": 1.17, "TASK": 0.31, "r²SCAN": 0.14}, "against GaN": {"in the gap": ["HSE06", "HISS", "TASK", "r²SCAN"]}, "in_HSE06": {"both_charges_can_be_the_lowest": false, "mass_weighted_distortion_angstrom_root_u": 3.8, "note": "The two charges differ in their bonds, so the distortion and any relaxation energy include that rebonding, which may have a barrier.", "from the edges of GaN, eV": {"over_valence": 0.73, "under_conduction": 2.48}, "from the edges of Al₀.₅Ga₀.₅N, eV": {"over_valence": 1.02, "under_conduction": 3.13}, "at the fixed atoms of charge +3": {"vertical_level_eV": 1.77, "relaxation_energy_eV": 1.04}, "eV in a cell of twice the area": 0.68}}, {"charges": "+3/+1", "eV": {"HSE06": 0.63, "HISS": 1.08, "TASK": 0.15, "r²SCAN": 0.08}, "against GaN": {"in the gap": ["HSE06", "HISS", "TASK", "r²SCAN"]}, "in_HSE06": {"both_charges_can_be_the_lowest": true, "mass_weighted_distortion_angstrom_root_u": 7.0, "note": "The two charges differ in their bonds, so the distortion and any relaxation energy include that rebonding, which may have a barrier.", "from the edges of GaN, eV": {"over_valence": 0.63, "under_conduction": 2.58}, "from the edges of Al₀.₅Ga₀.₅N, eV": {"over_valence": 0.92, "under_conduction": 3.23}, "eV in a cell of twice the area": 0.6}}, {"charges": "+2/+1", "eV": {"HSE06": 0.54, "HISS": 1.0, "TASK": -0.01, "r²SCAN": 0.02}, "against GaN": {"in the gap": ["HSE06", "HISS", "r²SCAN"], "under the valence edge": ["TASK"]}, "in_HSE06": {"both_charges_can_be_the_lowest": false, "mass_weighted_distortion_angstrom_root_u": 3.3, "from the edges of GaN, eV": {"over_valence": 0.54, "under_conduction": 2.67}, "from the edges of Al₀.₅Ga₀.₅N, eV": {"over_valence": 0.82, "under_conduction": 3.33}, "at the fixed atoms of charge +2": {"vertical_level_eV": 1.58, "relaxation_energy_eV": 1.05}, "eV in a cell of twice the area": 0.52}}, {"charges": "+1/0", "eV": {"HSE06": 3.32, "HISS": 3.83, "TASK": 2.9, "r²SCAN": 2.66}, "against GaN": {"over the conduction edge": ["HSE06", "r²SCAN"], "in the gap": ["HISS", "TASK"]}, "in_HSE06": {"both_charges_can_be_the_lowest": true, "mass_weighted_distortion_angstrom_root_u": 2.4, "from the edges of GaN, eV": {"over_valence": 3.32, "under_conduction": -0.1}, "from the edges of Al₀.₅Ga₀.₅N, eV": {"over_valence": 3.6, "under_conduction": 0.55}, "at the fixed atoms of charge +1": {"vertical_level_eV": 3.94, "relaxation_energy_eV": 0.62}, "at the fixed atoms of charge 0": {"vertical_level_eV": 2.57, "relaxation_energy_eV": 0.75}, "eV in a cell of twice the area": 3.3}}, {"charges": "0/−1", "eV": {"HSE06": 3.58, "HISS": 4.12, "TASK": 3.23, "r²SCAN": 3.04}, "against GaN": {"over the conduction edge": ["HSE06", "HISS", "TASK", "r²SCAN"]}, "in_HSE06": {"both_charges_can_be_the_lowest": true, "mass_weighted_distortion_angstrom_root_u": 3.2, "from the edges of GaN, eV": {"over_valence": 3.58, "under_conduction": -0.37}, "from the edges of Al₀.₅Ga₀.₅N, eV": {"over_valence": 3.87, "under_conduction": 0.28}, "at the fixed atoms of charge −1": {"vertical_level_eV": 2.8, "relaxation_energy_eV": 0.78}, "eV in a cell of twice the area": 3.58}}], "U = E(q+1) + E(q−1) − 2E(q), in eV, by q": {"+2": {"HSE06": -0.2, "HISS": -0.16, "TASK": -0.32, "r²SCAN": -0.12}, "+1": {"HSE06": 2.78, "HISS": 2.83, "TASK": 2.91, "r²SCAN": 2.64}, "0": {"HSE06": 0.27, "HISS": 0.29, "TASK": 0.33, "r²SCAN": 0.38}}, "charge_states": [{"charge": "+3", "formation_energy_eV": {"HSE06": 0.47, "HISS": -0.45, "r²SCAN": 2.38}, "in_HSE06": {"net_spin_moment_mu_B": 0, "atoms": [{"atom": "Al177", "bonds_angstrom": {"N165": 1.844, "N173": 1.851, "N169": 1.852, "N129": 2.199}, "bond_angles_degrees": [94.9, 95.4, 95.5, 118.1, 118.2, 121.1], "iao_charge": 1.1, "iao_charge_in_the_clean_stack": 1.08}, {"atom": "Al213", "bonds_angstrom": {"N229": 1.812, "N201": 1.819, "N207": 1.821}, "bond_angles_degrees": [116.7, 116.7, 123.7], "iao_charge": 1.12, "iao_charge_in_the_clean_stack": 1.08}, {"atom": "Ga221", "bonds_angstrom": {"N199": 1.871, "N202": 1.872, "N237": 1.873}, "bond_angles_degrees": [116.6, 117.2, 121.5], "iao_charge": 0.88, "iao_charge_in_the_clean_stack": 0.84}, {"atom": "Ga217", "bonds_angstrom": {"N197": 1.87, "N233": 1.873, "N206": 1.873}, "bond_angles_degrees": [116.7, 117.2, 121.5], "iao_charge": 0.88, "iao_charge_in_the_clean_stack": 0.84}], "distances_across_the_defect_angstrom": {"Ga221–Ga217": 3.88, "Al213–Ga221": 3.91, "Al213–Ga217": 3.91, "Al177–Ga221": 4.11, "Al177–Ga217": 4.11, "Al177–Al213": 4.15}, "new_bonds_angstrom": {"N129–Al177": 2.2}, "largest_move_of_a_host_atom_angstrom": {"within 5 Å": 0.79, "beyond": 0.04}, "localised_orbitals": [{"eV": 1.65, "spin": "both", "filling": 0.0, "share_on_the_near_atoms": 0.86, "largest_shares": {"Ga221": 0.18, "Ga217": 0.18, "Al213": 0.13, "Al177": 0.04}}, {"eV": 3.98, "spin": "both", "filling": 0.0, "share_on_the_near_atoms": 0.49, "largest_shares": {"Ga221": 0.15, "Ga217": 0.1, "N199": 0.03, "N197": 0.03}}, {"eV": 4.2, "spin": "both", "filling": 0.0, "share_on_the_near_atoms": 0.49, "largest_shares": {"Al213": 0.13, "Ga217": 0.09, "Ga221": 0.04, "N207": 0.03}}], "included_correction_for_periodic_images_eV": 0.82, "near_atoms_angstrom": {"Al213": [-1.94, -1.12, 0.78], "Ga221": [1.97, -1.11, 0.77], "Ga217": [0.03, 2.26, 0.77], "Al177": [0.04, 0.02, -2.68], "N229": [-1.53, -0.88, 2.53], "N165": [-1.55, -0.9, -2.52], "N173": [1.62, -0.93, -2.51], "N169": [0.01, 1.87, -2.51], "N201": [-3.14, 0.04, 0.06], "N207": [-1.55, -2.75, 0.06], "Al241": [0.02, 0.01, 3.18], "N237": [1.59, -0.92, 2.59], "N233": [0.0, 1.84, 2.59], "N197": [-1.6, 2.76, -0.02], "N199": [1.59, -2.76, -0.02], "N202": [3.26, 0.04, 0.05], "N206": [1.67, 2.81, 0.05], "N129": [0.04, 0.02, -4.88]}}, "change of HSE06's formation energy in a cell of twice the area, eV": 0.08}, {"charge": "+2", "formation_energy_eV": {"HSE06": 1.2, "HISS": 0.71, "r²SCAN": 2.52}, "in_HSE06": {"net_spin_moment_mu_B": 1, "atoms": [{"atom": "Al177", "bonds_angstrom": {"N165": 1.836, "N173": 1.841, "N169": 1.842}, "bond_angles_degrees": [118.1, 118.1, 121.3], "iao_charge": 1.06, "iao_charge_in_the_clean_stack": 1.08}, {"atom": "Al213", "bonds_angstrom": {"N229": 1.833, "N201": 1.844, "N207": 1.845}, "bond_angles_degrees": [114.0, 114.1, 120.0], "iao_charge": 1.03, "iao_charge_in_the_clean_stack": 1.08}, {"atom": "Ga221", "bonds_angstrom": {"N237": 1.904, "N199": 1.908, "N202": 1.908}, "bond_angles_degrees": [113.1, 113.4, 116.8], "iao_charge": 0.75, "iao_charge_in_the_clean_stack": 0.84}, {"atom": "Ga217", "bonds_angstrom": {"N233": 1.904, "N197": 1.908, "N206": 1.909}, "bond_angles_degrees": [113.1, 113.5, 116.8], "iao_charge": 0.75, "iao_charge_in_the_clean_stack": 0.84}], "distances_across_the_defect_angstrom": {"Ga221–Ga217": 3.5, "Al213–Ga221": 3.56, "Al213–Ga217": 3.56, "Al177–Ga221": 3.64, "Al177–Ga217": 3.64, "Al177–Al213": 3.7}, "largest_move_of_a_host_atom_angstrom": {"within 5 Å": 0.43, "beyond": 0.06}, "hirshfeld_spins": {"Ga217": 0.17, "Ga221": 0.17, "Al213": 0.13, "Al177": 0.09}, "hyperfine_couplings_MHz": [{"atom": "Ga221", "isotope": "Ga-69", "isotropic": 106.3, "principal_values": [72.6, 72.8, 173.5]}, {"atom": "Ga217", "isotope": "Ga-69", "isotropic": 106.5, "principal_values": [72.9, 73.1, 173.4]}, {"atom": "Al213", "isotope": "Al-27", "isotropic": 21.7, "principal_values": [13.2, 13.3, 38.6]}, {"atom": "Al177", "isotope": "Al-27", "isotropic": -6.5, "principal_values": [-10.5, -10.5, 1.4]}], "localised_orbitals": [{"eV": -0.1, "spin": "up", "filling": 1.0, "share_on_the_near_atoms": 0.82, "largest_shares": {"Ga217": 0.15, "Ga221": 0.15, "Al213": 0.12, "Al177": 0.07}}, {"eV": 1.42, "spin": "down", "filling": 0.0, "share_on_the_near_atoms": 0.86, "largest_shares": {"Ga221": 0.17, "Ga217": 0.17, "Al213": 0.12, "Al177": 0.08}}, {"eV": 3.53, "spin": "up", "filling": 0.0, "share_on_the_near_atoms": 0.72, "largest_shares": {"Ga217": 0.22, "Ga221": 0.17, "N197": 0.06, "N199": 0.05}}, {"eV": 3.66, "spin": "up", "filling": 0.0, "share_on_the_near_atoms": 0.38, "largest_shares": {"Ga221": 0.1, "Al213": 0.07, "Ga217": 0.03, "Al177": 0.03}}], "included_correction_for_periodic_images_eV": 0.39, "near_atoms_angstrom": {"Ga221": [1.78, -0.99, 0.71], "Ga217": [0.03, 2.04, 0.71], "Al213": [-1.78, -1.03, 0.72], "Al177": [0.04, 0.03, -2.32], "N165": [-1.54, -0.89, -2.5], "N229": [-1.53, -0.88, 2.53], "N173": [1.61, -0.92, -2.49], "N169": [0.01, 1.86, -2.49], "N201": [-3.13, 0.04, 0.06], "N207": [-1.54, -2.73, 0.06], "N199": [1.58, -2.75, -0.01], "N197": [-1.59, 2.75, -0.01], "Al241": [0.02, 0.01, 3.18], "N237": [1.59, -0.92, 2.6], "N233": [0.0, 1.84, 2.6], "N202": [3.25, 0.04, 0.06], "N206": [1.66, 2.8, 0.06]}}, "change of HSE06's formation energy in a cell of twice the area, eV": 0.03}, {"charge": "+1", "formation_energy_eV": {"HSE06": 1.74, "HISS": 1.71, "r²SCAN": 2.54}, "in_HSE06": {"net_spin_moment_mu_B": 0, "atoms": [{"atom": "Al177", "bonds_angstrom": {"N165": 1.865, "N173": 1.867, "N169": 1.868}, "bond_angles_degrees": [113.5, 113.5, 117.0], "iao_charge": 0.97, "iao_charge_in_the_clean_stack": 1.08}, {"atom": "Al213", "bonds_angstrom": {"N229": 1.852, "N201": 1.867, "N207": 1.868}, "bond_angles_degrees": [111.4, 111.5, 116.9], "iao_charge": 0.98, "iao_charge_in_the_clean_stack": 1.08}, {"atom": "Ga221", "bonds_angstrom": {"N237": 1.948, "N202": 1.955, "N199": 1.958}, "bond_angles_degrees": [108.2, 108.3, 111.4], "iao_charge": 0.64, "iao_charge_in_the_clean_stack": 0.84}, {"atom": "Ga217", "bonds_angstrom": {"N233": 1.948, "N206": 1.955, "N197": 1.958}, "bond_angles_degrees": [108.2, 108.3, 111.3], "iao_charge": 0.64, "iao_charge_in_the_clean_stack": 0.84}], "distances_across_the_defect_angstrom": {"Ga221–Ga217": 3.13, "Al177–Ga221": 3.23, "Al177–Ga217": 3.23, "Al213–Ga221": 3.28, "Al213–Ga217": 3.29, "Al177–Al213": 3.38}, "largest_move_of_a_host_atom_angstrom": {"within 5 Å": 0.15, "beyond": 0.02}, "localised_orbitals": [{"eV": -0.14, "spin": "both", "filling": 1.0, "share_on_the_near_atoms": 0.72, "largest_shares": {"Ga217": 0.13, "Ga221": 0.13, "Al177": 0.08, "Al213": 0.08}}, {"eV": 3.77, "spin": "both", "filling": 0.0, "share_on_the_near_atoms": 0.66, "largest_shares": {"Ga217": 0.19, "Ga221": 0.14, "Al213": 0.05, "N199": 0.05}}, {"eV": 3.86, "spin": "both", "filling": 0.0, "share_on_the_near_atoms": 0.42, "largest_shares": {"Ga221": 0.12, "Al213": 0.06, "Ga217": 0.04, "Al177": 0.04}}, {"eV": 4.08, "spin": "both", "filling": 0.0, "share_on_the_near_atoms": 0.52, "largest_shares": {"Al213": 0.14, "Ga217": 0.07, "Ga221": 0.06, "Al177": 0.06}}], "included_correction_for_periodic_images_eV": 0.1, "near_atoms_angstrom": {"Ga221": [1.61, -0.88, 0.64], "Ga217": [0.05, 1.84, 0.64], "Al177": [0.05, 0.03, -2.04], "Al213": [-1.67, -0.96, 0.69], "N165": [-1.52, -0.88, -2.48], "N229": [-1.53, -0.88, 2.53], "N173": [1.6, -0.91, -2.48], "N169": [0.01, 1.85, -2.48], "N201": [-3.12, 0.03, 0.07], "N207": [-1.53, -2.72, 0.07], "N199": [1.57, -2.73, 0.0], "N197": [-1.57, 2.73, 0.0], "N237": [1.58, -0.91, 2.59], "N233": [0.0, 1.83, 2.59], "Al241": [0.02, 0.02, 3.18], "N202": [3.24, 0.04, 0.07], "N206": [1.65, 2.79, 0.07]}}, "change of HSE06's formation energy in a cell of twice the area, eV": 0.01}, {"charge": "0", "formation_energy_eV": {"HSE06": 5.05, "HISS": 5.54, "r²SCAN": 5.2}, "in_HSE06": {"net_spin_moment_mu_B": 1, "atoms": [{"atom": "Al177", "bonds_angstrom": {"N165": 1.893, "N173": 1.9, "N169": 1.907}, "bond_angles_degrees": [108.9, 110.5, 113.7], "iao_charge": 0.92, "iao_charge_in_the_clean_stack": 1.08}, {"atom": "Al213", "bonds_angstrom": {"N229": 1.879, "N201": 1.902, "N207": 1.915}, "bond_angles_degrees": [107.0, 108.7, 112.7], "iao_charge": 0.91, "iao_charge_in_the_clean_stack": 1.08}, {"atom": "Ga221", "bonds_angstrom": {"N199": 1.977, "N237": 2.001, "N202": 2.002}, "bond_angles_degrees": [103.3, 107.8, 110.8], "iao_charge": 0.51, "iao_charge_in_the_clean_stack": 0.84}, {"atom": "Ga217", "bonds_angstrom": {"N197": 1.978, "N233": 1.989, "N206": 2.019}, "bond_angles_degrees": [102.9, 109.4, 109.6], "iao_charge": 0.51, "iao_charge_in_the_clean_stack": 0.84}], "distances_across_the_defect_angstrom": {"Al177–Ga221": 3.02, "Al213–Ga217": 3.05, "Al177–Ga217": 3.08, "Al213–Ga221": 3.12, "Al177–Al213": 3.13, "Ga221–Ga217": 3.19}, "largest_move_of_a_host_atom_angstrom": {"within 5 Å": 0.12, "beyond": 0.03}, "hirshfeld_spins": {"Ga217": 0.21, "Ga221": 0.21, "Al213": 0.07, "N197": 0.07}, "hyperfine_couplings_MHz": [{"atom": "Ga221", "isotope": "Ga-69", "isotropic": 1644.8, "principal_values": [1593.3, 1598.1, 1743.0]}, {"atom": "Ga217", "isotope": "Ga-69", "isotropic": 1593.9, "principal_values": [1542.1, 1547.8, 1691.8]}, {"atom": "N197", "isotope": "N-14", "isotropic": 32.6, "principal_values": [29.3, 29.4, 39.3]}, {"atom": "N199", "isotope": "N-14", "isotropic": 30.9, "principal_values": [27.8, 27.8, 37.1]}], "localised_orbitals": [{"eV": -0.17, "spin": "up", "filling": 1.0, "share_on_the_near_atoms": 0.41, "largest_shares": {"Ga217": 0.06, "Ga221": 0.06, "Al177": 0.05, "Al213": 0.05}}, {"eV": 0.13, "spin": "down", "filling": 1.0, "share_on_the_near_atoms": 0.78, "largest_shares": {"Ga217": 0.12, "Ga221": 0.12, "Al177": 0.11, "Al213": 0.11}}, {"eV": 2.85, "spin": "up", "filling": 1.0, "share_on_the_near_atoms": 0.84, "largest_shares": {"Ga217": 0.2, "Ga221": 0.2, "Al213": 0.07, "N197": 0.07}}, {"eV": 4.15, "spin": "down", "filling": 0.0, "share_on_the_near_atoms": 0.69, "largest_shares": {"Ga221": 0.18, "Ga217": 0.15, "Al213": 0.06, "Al177": 0.05}}, {"eV": 4.38, "spin": "up", "filling": 0.0, "share_on_the_near_atoms": 0.51, "largest_shares": {"Al213": 0.12, "Al177": 0.09, "Ga217": 0.06, "Ga221": 0.06}}, {"eV": 4.48, "spin": "down", "filling": 0.0, "share_on_the_near_atoms": 0.37, "largest_shares": {"Al213": 0.09, "Al177": 0.06, "Ga217": 0.04, "Ga221": 0.04}}], "included_correction_for_periodic_images_eV": 0.0, "near_atoms_angstrom": {"Al177": [0.07, 0.01, -1.88], "Al213": [-1.56, -0.86, 0.65], "Ga217": [-0.08, 1.8, 0.62], "Ga221": [1.55, -0.94, 0.57], "N165": [-1.51, -0.87, -2.45], "N169": [0.0, 1.82, -2.45], "N229": [-1.52, -0.87, 2.53], "N207": [-1.52, -2.69, 0.08], "N173": [1.61, -0.93, -2.48], "N201": [-3.13, 0.04, 0.08], "N237": [1.58, -0.92, 2.58], "Al241": [0.03, 0.03, 3.17], "N233": [-0.01, 1.85, 2.61], "N206": [1.61, 2.76, 0.09], "N202": [3.23, 0.02, 0.08], "N199": [1.62, -2.83, -0.01], "N197": [-1.65, 2.82, 0.0]}}, "change of HSE06's formation energy in a cell of twice the area, eV": 0.0, "higher_forms_without_the_electronic_search": {"r²SCAN": [{"eV_higher": 0.09, "net_spin_moment_mu_B": 1}]}}, {"charge": "−1", "formation_energy_eV": {"HSE06": 8.64, "HISS": 9.67, "r²SCAN": 8.24}, "in_HSE06": {"net_spin_moment_mu_B": 0, "atoms": [{"atom": "Al177", "bonds_angstrom": {"N173": 1.916, "N165": 1.934, "N169": 1.958, "Ga221": 2.727}, "bond_angles_degrees": [77.9, 102.4, 110.3, 112.8, 124.3, 125.6], "iao_charge": 0.83, "iao_charge_in_the_clean_stack": 1.08}, {"atom": "Al213", "bonds_angstrom": {"N229": 1.898, "N201": 1.911, "N207": 1.997, "Ga217": 2.741}, "bond_angles_degrees": [93.5, 93.9, 102.0, 108.5, 110.4, 145.9], "iao_charge": 0.83, "iao_charge_in_the_clean_stack": 1.08}, {"atom": "Ga221", "bonds_angstrom": {"N199": 2.007, "N202": 2.023, "N237": 2.096, "Al177": 2.727}, "bond_angles_degrees": [98.4, 98.4, 99.5, 102.7, 110.8, 145.1], "iao_charge": 0.42, "iao_charge_in_the_clean_stack": 0.84}, {"atom": "Ga217", "bonds_angstrom": {"N197": 2.003, "N233": 2.017, "N206": 2.15, "Al213": 2.741}, "bond_angles_degrees": [97.6, 98.0, 99.4, 103.6, 111.0, 145.3], "iao_charge": 0.41, "iao_charge_in_the_clean_stack": 0.84}], "distances_across_the_defect_angstrom": {"Al177–Ga221": 2.73, "Al213–Ga217": 2.74, "Al177–Ga217": 3.09, "Al213–Ga221": 3.09, "Al177–Al213": 3.1, "Ga221–Ga217": 3.14}, "new_bonds_angstrom": {"Al177–Ga221": 2.73, "Al213–Ga217": 2.74}, "largest_move_of_a_host_atom_angstrom": {"within 5 Å": 0.31, "beyond": 0.07}, "localised_orbitals": [{"eV": 0.18, "spin": "both", "filling": 1.0, "share_on_the_near_atoms": 0.72, "largest_shares": {"Ga221": 0.1, "Ga217": 0.1, "Al177": 0.09, "Al213": 0.09}}, {"eV": 3.05, "spin": "both", "filling": 1.0, "share_on_the_near_atoms": 0.85, "largest_shares": {"Ga217": 0.18, "Ga221": 0.17, "Al177": 0.1, "Al213": 0.1}}, {"eV": 4.98, "spin": "both", "filling": 0.0, "share_on_the_near_atoms": 0.5, "largest_shares": {"Al177": 0.1, "Ga221": 0.08, "Al213": 0.07, "Ga217": 0.06}}, {"eV": 5.16, "spin": "both", "filling": 0.0, "share_on_the_near_atoms": 0.49, "largest_shares": {"Al213": 0.1, "Al177": 0.08, "Ga221": 0.07, "Ga217": 0.06}}], "included_correction_for_periodic_images_eV": 0.09, "near_atoms_angstrom": {"Ga221": [1.52, -0.9, 0.42], "Al177": [0.17, -0.07, -1.81], "Al213": [-1.55, -0.71, 0.68], "Ga217": [-0.23, 1.69, 0.69], "N165": [-1.47, -0.87, -2.44], "N169": [0.01, 1.78, -2.42], "N207": [-1.51, -2.62, 0.11], "N237": [1.55, -0.9, 2.51], "N229": [-1.55, -0.87, 2.57], "N206": [1.56, 2.72, 0.11], "Al241": [0.01, 0.05, 3.15], "N201": [-3.19, 0.06, 0.08], "N173": [1.68, -0.98, -2.56], "N202": [3.28, 0.03, 0.06], "N233": [-0.03, 1.89, 2.69], "N199": [1.64, -2.85, -0.02], "N197": [-1.7, 2.87, 0.0]}}, "change of HSE06's formation energy in a cell of twice the area, eV": 0.0, "higher_forms_without_the_electronic_search": {"HSE06": [{"eV_higher": 0.13, "net_spin_moment_mu_B": 0, "new_bonds_angstrom": {"Al177–Al213": 2.79, "Ga217–Ga221": 2.66}}], "r²SCAN": [{"eV_higher": 0.18, "net_spin_moment_mu_B": 0, "new_bonds_angstrom": {"Al177–Al213": 2.8, "Ga217–Ga221": 2.64}}]}}], "charges_tried_and_not_held": {"HSE06": {"−2": "an electron lay in the stack's own empty states, wholly or in part"}, "r²SCAN": {"−2": "an electron lay in the stack's own empty states, wholly or in part", "−3": "an electron lay in the stack's own empty states, wholly or in part", "−4": "an electron lay in the stack's own empty states, wholly or in part"}}, "agreement_of_the_functionals": {"formation_energies_of_one_sign": "4 of 5"}, "run_times": ["r²SCAN relaxation in our DFT code, 15 runs (319 to 320 atoms): 85 to 1,213 s each on 16 vCPUs (AMD EPYC, Intel Xeon, Intel Xeon 6975P-C).", "search of the defect's forms with the learned potential PET-MAD, 2 runs (319 atoms): 329 to 341 s each on 16 vCPUs (AMD EPYC).", "r²SCAN single point with a search for lower states in our DFT code, 7 runs (319 to 320 atoms): 108 to 352 s each on 32 vCPUs (AMD EPYC, Intel Xeon).", "r²SCAN rough single points on the proposed forms in our DFT code, 8 runs (319 atoms): 240 to 416 s each on 16 vCPUs (AMD EPYC, AMD EPYC 9755, Intel Xeon, Intel Xeon 6975P-C).", "r²SCAN relaxation in our DFT code, 18 runs (319 atoms): 135 to 999 s each on 32 vCPUs (AMD EPYC, AMD EPYC 9755, Intel Xeon).", "relaxations with a learned potential, and not DFT, 10 runs (319 atoms): 8 to 23 s each on one shared H100.", "HSE06 relaxation in our DFT code, 8 runs (319 to 320 atoms): 271 to 810 s each on 32 vCPUs (AMD EPYC, AMD EPYC 9755, Intel Xeon).", "HSE06 single point with a search for lower states in our DFT code (320 atoms): 49 s on one H200.", "HSE06 single point with a search for lower states in our DFT code, 11 runs (319 atoms): 49 to 175 s each on one H100.", "HISS single point with a search for lower states in our DFT code, 5 runs (319 atoms): 62 to 73 s each on one H100.", "HISS single point with a search for lower states in our DFT code (320 atoms): 75 s on one H200.", "TASK single point with a search for lower states in our DFT code, 5 runs (319 atoms): 16 to 20 s each on one H100.", "TASK single point with a search for lower states in our DFT code (320 atoms): 121 s on 32 vCPUs (AMD EPYC).", "HSE06 relaxation in our DFT code (640 atoms): 41 s on one H200.", "HSE06 relaxation in our DFT code, 5 runs (639 atoms): 44 to 105 s each on one H100."]}